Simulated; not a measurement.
{"formula": "TbPO4", "space_group": "I4_1/amd", "property": "point defect", "of": {"defect": "Ca on Tb's site"}, "method": {"name": "r²SCAN supercell at one k-point, searched from several starting structures in PBEsol, relaxed in VASP, given its energies by single points in our DFT code, corrected for its size, and set against HSE06's band edges", "program": "VASP 6.6.1 for the supercells' structures, with our DFT code for their energies, our DFT code for the band edges and the permittivity, and pydefect 0.10.1 for the correction", "known_error": "Twenty-four acceptors' levels were 0.26 eV from measured ones on average, and mostly too deep, and localised holes were up to 0.8 eV too deep; formation energies were 0.5 eV off for Schottky and Frenkel pairs, nearly all in halides, and a like calculation of neutral oxygen vacancies was 0.8 eV off. All those tests but the oxygen vacancies' had VASP's energies for the supercells, and not our DFT code's. The cells weren't relaxed again in our DFT code, which would usually change the energies only slightly. A capture's relaxation and emission peak are more sensitive to that."}, "notes": ["Charges from +1 to −1 were calculated, in a supercell of 72 atoms whose images lie 9.8 Å apart. There, at one mean-value k-point, away from Γ, VASP relaxed eight defect structures with PBEsol, and then, with r²SCAN, the best at each charge that the defect held. A relaxation stops, often at its first step in the second functional, once it is predicted to gain under 4 meV more in the first or 8 meV in the second, and that gain is counted. One that runs out of steps may have up to 50 meV left. The size correction (after Kumagai and Oba) uses a static permittivity of 8.1 to 9.1 by axis.", "Aligned by the mean electrostatic potential, HSE06's valence-band top lies 0.82 eV below r²SCAN's, and its conduction-band bottom 0.34 eV above r²SCAN's, whose gap is 6.72 eV with the supercell's settings. The 4f electrons of Tb are held in the core, so any band edge, level or trapping that they would bring is left out. Unless it is said below, a deep level stays put while those edges move, so its depth changes by that edge's shift.", "The competing phases have Tb only as trivalent, so a real phase with another valence could raise the defect's least cost.", "A real Tb ion may take a hole itself, and turn tetravalent, so a state or level that has holes on other atoms may not be real.", "The remaining notes are on the crystal's structure and ground state.", "Tb is calculated as trivalent, with its 4f electrons held in the core, so their moment and levels are left out. Its PAW file is pslibrary's, regenerated with an added f projector that was set by agreement with VASP.", "Tb's filled 4f level can really lie above the anions' bands, and narrow the gap greatly.", "The gap in r²SCAN is usually too narrow, unless a real 4f level lies inside it."], "caution": "Some of these results are doubtful; see the notes after them.", "structure": {"origin_choice": 2, "cell": {"a": 6.925, "c": 6.044}, "sites": [["Tb", "4a", 0, 0.75, 0.125], ["P", "4b", 0, 0.25, 0.375], ["O", "16h", 0, 0.0757, 0.2164]], "relaxed_in": "r²SCAN", "starting_structure": "a measured one from the Crystallography Open Database"}, "values": {"host_band_gap_eV": 7.88, "stable_charges": [0, -1], "further_charges_may_be_stable": true, "transition_levels": [{"charges": "0/-1", "above_valence_band_eV": 1.21, "below_conduction_band_eV": 6.67, "kind": "hole localised at the defect"}], "formation_energy_with_fermi_level_at_valence_band_top_eV": {"0": 1.62, "-1": 2.83}, "formation_energy_with_fermi_level_in_mid_gap_eV": -1.11, "growth_for_these_energies": {"favours_the_defect": "most", "chemical_potentials_from_elements_at_0_K_eV": {"Ca": -6.66, "Tb": -9.48}, "in_equilibrium_with": ["O₂ gas at 1000 K and 1 bar", "solid Ca₂P₂O₇"]}, "unpaired_electrons_outside_4f_shells": {"0": 1, "-1": 0}, "capture_of_a_carrier": {"charge_before": 0, "captures": "electron", "zero_phonon_line_eV": 6.67, "relaxation_energy_eV": 1.29, "mean_phonon_energy_meV": 76, "huang_rhys_factor": 16.9, "classical_barrier_to_nonradiative_capture_eV": 5.6, "emission_peak_if_radiative_eV": 5.38, "emission_width_at_300_K_eV": 0.78}}, "ground_state": {"method": "r²SCAN", "program": "our DFT code", "energy_above_hull_meV_per_atom": 0, "magnetic_order_without_4f_moments": "none"}, "notes_on_the_results": {"notes": ["The formation energies and levels are from single points in our DFT code with r²SCAN, at the same k-point, on the structures that VASP relaxed: the perfect cell's and the defect's at charges of 0 and −1, and also as the trapped hole distorts it. The elements' energies are our DFT code's too, as the chemical potentials are. The structures, the spins, the orbitals that decide which states count and the relaxation that follows a capture are VASP's. So are r²SCAN's own gap and band edges above, and the energy by which the perfect crystal traps a carrier, which therefore compares only roughly with the energies here. Our DFT code holds the 4f electrons of Tb in the core too, with an f projector that was set by agreement with VASP.", "At the level (0/−1) the hole is localised on a single O (one with 1 Ca, 1 P and 1 Tb neighbours). Its energy is taken from the orbital that it empties, in the distorted cell with that orbital filled, since r²SCAN would spread it out, and moves with the valence-band top from r²SCAN to HSE06. It isn't known whether the defect can turn positive, since no starting structure put a second hole into the first one's distortion.", "At a charge of −1, it has 8 O at 2.36 to 2.44 Å, where Tb had 8 O at 2.32 to 2.39 Å. At a charge of 0 the defect has the localised hole. 66% of its orbital is on one O, with 18% on another O nearby. The first O's bond to P, of 1.53 Å, lengthens by 0.06 Å, its bond to Tb, of 2.29 Å, lengthens by 0.20 Å, and its bond to Ca, of 2.44 Å, lengthens by 0.15 Å.", "At a charge of 0 the defect can capture an electron from the conduction-band bottom, which frees 6.67 eV. The atoms then move, by 2.9 amu^½ Å in mass-weighted distance, and give 1.29 eV to phonons, so the emission peaks at 5.38 eV. Of that relaxation, 0.38 eV is the correction for the cell's size, mostly for the ions' polarisation beyond it. The motion and its forces are only those within the cell. By the forces that set off that motion, the phonons' mean energy is 76 meV, and so the Huang–Rhys factor is 17. That makes the band 0.74 eV wide at half its height in the cold, and 0.78 eV at 300 K. The two states' parabolas cross 5.6 eV up, which is the classical barrier to capture without light. Any error in HSE06's gap passes into these energies. Stiff modes rule the phonons' mean energy, so the Huang–Rhys factor is a lower bound. The electron is taken from its band's edge, though by this method it first traps itself in this crystal, by 0.48 eV, which would lower the zero-phonon line by as much. In our tests in GaN, this method's emission peaks were 0.15 to 0.9 eV too low.", "By this method a hole also traps itself in the perfect crystal, by 0.53 eV, so no more than the rest of its depth binds it to the defect.", "O₂ is taken as no richer than at 1000 K and 1 bar, and all else is at 0 K. With the Fermi level less than 5.05 eV below the conduction-band bottom its energy is below zero, so it would form until it had pushed the Fermi level back.", "Only the nearest neighbours are listed, so longer bonds may be left out. HSE06 often makes so wide a gap too narrow, by a few tenths of an eV or, in the widest, by over 2 eV, so levels may lie further from one edge or both than is given, and one just inside the true gap may be missed. The edges' error also passes into the formation energies of charged states, and of those with a shallow or localised carrier.", "The remaining notes are on the crystal's structure and ground state.", "Only estimates put some other structures of this formula higher, so one may still be lower. They rest partly on a stored DFT result in VASP's r²SCAN, shifted by a fit to the scale of our DFT code's r²SCAN, and partly on a structure that a learned potential relaxed, and DFT didn't."]}, "run_times": {"this_property": ["Our DFT code, r²SCAN single point (12 atoms, 4×4×4 k-mesh): 8 s on 4 vCPUs (Intel Xeon).", "Our DFT code, HSE06 single point with band energies (12 atoms, 32 k-points, bands at 2 k-points): 18 s on 16 vCPUs (Intel Xeon).", "Our DFT code, r²SCAN single point with band energies (12 atoms, 5×5×5 k-mesh, bands at 4 k-points): 9 s on 4 vCPUs (Intel Xeon).", "Our DFT code, r²SCAN DFPT Γ-point phonons, permittivity and Born charges with their ground state (12 atoms, 4×4×4 k-mesh): 43 s on 16 vCPUs (AMD EPYC).", "pydefect, finite-size charge corrections, 15 runs: 2 to 3 s each on 4 vCPUs (AMD EPYC), summing to 37 s.", "Our DFT code, r²SCAN single point, 4 runs (72 atoms, 1 k-point): from 16 s (charged cell) to 28 s (spin-polarised) on 16 vCPUs (Intel Xeon), summing to 78 s.", "Our DFT code, r²SCAN single point with band energies (12 atoms, 5×5×5 k-mesh, bands at 16 k-points): 9 s on 16 vCPUs (Intel Xeon).", "Its runs, timed or not, include those on the perfect crystal, and any on an element, but not those behind its hull of competing phases."]}}